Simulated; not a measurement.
{"formula": "Cd2AlTaO6", "space_group": "P2_1/c", "property": "Bader charges", "method": {"name": "r²SCAN, with Bader's analysis of the density", "program": "our DFT code", "known_error": "In our tests on over 100 crystals, our DFT code's and VASP's mean charges of an element differed by 0.01 e in the median, and by about 0.3 e at most, in perchlorates, where our DFT code's match a calculation with all the electrons."}, "notes": ["A Bader charge is not an oxidation state: in a salt it's usually smaller, and in an alloy it also counts how the atoms share the space.", "Our own script averages the atoms' charges, and gives any maximum of the density on a bond between two like atoms of a non-metal or metalloid to those atoms.", "The values leave out spin–orbit coupling.", "The remaining notes are on the crystal's structure and ground state.", "In a wide-gap oxide of Ti, V, Nb, Ta, Mo or W, the gap in r²SCAN is typically 0 to 15% below the measured edge of absorption, by our tests."], "structure": {"cell": {"a": 5.298, "b": 5.407, "c": 9.255, "beta": 124.83}, "sites": [["Cd", "4e", 0.2416, 0.0361, 0.7503], ["Al", "2a", 0, 0, 0], ["Ta", "2d", 0.5, 0, 0.5], ["O", "4e", 0.1537, 0.2113, 0.4543], ["O", "4e", 0.2435, 0.7021, 0.4532], ["O", "4e", 0.3338, 0.026, 0.2451]], "relaxed_in": "r²SCAN", "starting_structure": "a calculated one from the Alexandria database"}, "values": {"mean_charges_e": {"Cd": 1.35, "Al": 2.6, "Ta": 3.02, "O": -1.39}, "mean_basin_volumes_Å3": {"Cd": 13.2, "Al": 3.2, "Ta": 8.7, "O": 11.7}}, "ground_state": {"method": "r²SCAN", "program": "our DFT code", "energy_above_hull_meV_per_atom": 8, "magnetic_order": "none"}, "run_times": {"this_property": ["Our DFT code, r²SCAN single point with Bader charges (20 atoms, 200 k-points): 19 s on 16 vCPUs (Intel Xeon)."]}}